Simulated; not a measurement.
{"formula": "LaZnSbO", "space_group": "P4/nmm", "property": "point defect", "of": {"defect": "Li on Zn's site"}, "method": {"name": "HSE06 supercell at one k-point, with the atoms held where r²SCAN left them after a search in PBEsol, and corrected for its size", "program": "VASP 6.6.1, with our DFT code for the band gap and the permittivities, and pydefect 0.10.1 for the correction"}, "notes": ["Charges from +1 to −1 were calculated, in a supercell of 48 atoms whose images lie 9.5 Å apart. There, at one mean-value k-point, away from Γ, VASP relaxed eight defect structures with PBEsol, and then, with r²SCAN, the best at each charge that the defect held. A relaxation stops, often at its first step in the second functional, once it is predicted to gain under 4 meV more in the first or 8 meV in the second, and that gain is counted. One that runs out of steps may have up to 50 meV left. The size correction (after Kumagai and Oba) uses a static permittivity of 24 to 26 by axis, from our DFT code's perturbation theory with r²SCAN. That functional gives this crystal a direct gap of only 0.20 eV, so the permittivity is a rough one, from a coarse k-mesh that avoids the points of high symmetry.", "Only the nearest neighbours are listed, so longer bonds may be left out.", "A shallow level's depth isn't the hybrid's own, since the model takes its mass and permittivity from the study in r²SCAN.", "The remaining notes are on the crystal's structure and ground state.", "With spin–orbit coupling a gap in r²SCAN is usually too narrow, so it needn't be nearer the real one than the gap without."], "caution": "Some of these results are doubtful; see the notes after them.", "structure": {"origin_choice": 2, "cell": {"a": 4.228, "c": 9.602}, "sites": [["La", "2c", 0.25, 0.25, 0.3796], ["Zn", "2a", 0.75, 0.25, 0], ["Sb", "2c", 0.25, 0.25, 0.8226], ["O", "2b", 0.75, 0.25, 0.5]], "relaxed_in": "r²SCAN", "starting_structure": "a calculated one from the Materials Project"}, "values": {"host_band_gap_eV": 0.58, "stable_charges": [0, -1], "transition_levels": [{"charges": "0/-1", "above_valence_band_eV": 0.01, "below_conduction_band_eV": 0.57, "kind": "shallow acceptor"}]}, "ground_state": {"method": "r²SCAN", "program": "our DFT code", "energy_above_hull_meV_per_atom": 0, "magnetic_order": "none"}, "notes_on_the_results": {"notes": ["VASP then ran HSE06 on two of the defect's structures and on the perfect cell, with the atoms held. Those are the states that were stable in r²SCAN or might become so, and the hybrid hasn't tested any other charge. The valence-band top is the perfect cell's highest level, moved by r²SCAN's step from its k-point to the true top, and the gap of 0.6 eV is HSE06's by our DFT code. Spin–orbit coupling is left out, and may narrow that gap by up to a few tenths of an eV.", "As the Fermi level rises through the gap, the defect's charge goes from 0 to −1. (0/−1) is shallow: no deeper state of its hole was found, and a hydrogen-like model with a calculated band mass of 0.55 free-electron masses binds it by roughly 0.012 eV. No positive state was found to be stable in the gap.", "Counting from the valence-band top, the study from r²SCAN's energies, in the same gap, has (0/−1) shallow, about 0.012 eV from the valence-band top by a hydrogen-like model.", "At a charge of −1, it has 4 Sb at 2.72 Å and 4 Zn at 2.92 Å, where Zn had 4 Sb at 2.71 Å and 4 Zn at 2.99 Å.", "In HSE06 some of the charge is in a band at a charge of 0, so that state is left out.", "These further numbers aren't settled. A state at a charge of 0 isn't counted, since some of the charge is in a band. If it is counted, then by HSE06's own states, at 0 and −1, (0/−1) lies 0.16 eV above the valence-band top. The energy of so spread a hole depends on the cell. At its one k-point, the perfect crystal's highest filled level lies 0.11 eV below the valence-band top, and the hole gains up to 0.13 eV by exchange with itself.", "The remaining notes are on the crystal's structure and ground state.", "In r²SCAN, a gap as narrow as this crystal's is often half the real one, or less."], "on_the_method": {"known_error": "Only two deep acceptors' levels were checked, which were 0.06 and 0.13 eV deeper than measured."}}, "run_times": {"this_property": ["Our DFT code, r²SCAN single point (8 atoms, 64 k-points): 8 s on 4 vCPUs (Intel Xeon).", "Our DFT code, HSE06 single point (8 atoms, 147 k-points): 2.0 min on 16 vCPUs (Intel Xeon).", "Our DFT code, HSE06 single point with band energies, 5 runs (8 atoms, 147 k-points): from 2.5 min (bands at 5 k-points) to 4.9 min (bands at 9 k-points) on 16 vCPUs (Intel Xeon), summing to 19 min.", "Our DFT code, r²SCAN single point with band energies (8 atoms, 147 k-points, bands at 4 k-points): 11 s on 4 vCPUs (Intel Xeon).", "Our DFT code, r²SCAN DFPT permittivity and Born charges with their ground state (8 atoms, 75 k-points): 5.6 min on 4 vCPUs (Intel Xeon).", "Our DFT code, r²SCAN DFPT Γ-point phonons with their ground state (8 atoms, 75 k-points): 6.2 min on 16 vCPUs (Intel Xeon).", "pydefect, finite-size charge corrections, 8 runs: 2 s each on 4 vCPUs, summing to 16 s.", "Its runs, timed or not, include those on the perfect crystal, and the semilocal search for the defect's structures."]}}